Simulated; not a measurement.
{"formula": "GeSe2", "space_group": "Fdd2", "property": "spin–orbit splittings at the band edges", "method": {"name": "r²SCAN with spin–orbit coupling", "program": "dft", "known_error": "In our tests on 11 semiconductors with no atom heavier than tellurium, r²SCAN's split-off energies were typically 5% under the measured ones (in Carrier and Wei, arXiv:cond-mat/0403409), while its gaps are usually too narrow, and its spin splittings have had only one test against measurement (Sakano et al., arXiv:1205.3005)."}, "notes": ["The bands, and so the gap, were made self-consistent with spin–orbit coupling, with no atom moved.", "Coordinates of k are in the reciprocal axes of the conventional cell.", "The remaining notes are on the crystal's structure and ground state.", "The gap in r²SCAN+rVV10 is typically 20 to 30% too narrow, by our tests."], "caution": "The crystal's structure or ground state is in some doubt; see the notes after the results.", "structure": {"cell": {"a": 12.382, "b": 23.671, "c": 7.163}, "sites": [["Ge", "8a", 0, 0, 0], ["Ge", "16b", 0.1235, 0.1383, -0.0163], ["Se", "16b", 0.0484, 0.0746, 0.2051], ["Se", "16b", 0.0579, 0.1288, 0.6748], ["Se", "16b", 0.0866, 0.2306, 0.0891]], "relaxed_in": "r²SCAN+rVV10", "starting_structure": "a calculated one from the Materials Project"}, "values": {"r²SCAN_gap_without_the_coupling_eV": 1.85, "r²SCAN_gap_with_the_coupling_eV": 1.84, "valence_top_at": "near k = (0.96, 1, 0.19)", "conduction_bottom_at": "near k = (0, 0.33, 0.17)", "valence_spin_splitting_meV": 3, "conduction_spin_splitting_meV": 23, "conduction_spin_splitting_coefficient_α_eV_Å": 0.08}, "measured": ["Measured on GeSe2 (amorphous): optical gap 2.1 eV (298 K).", "Measured on GeSe2 (amorphous): optical gap 2.25 eV."], "ground_state": {"method": "r²SCAN+rVV10", "program": "dft", "energy_above_hull_meV_per_atom": 11, "magnetic_order": "none"}, "notes_on_the_results": {"notes": ["Without the coupling, neither edge is a threefold level that lies clear of the other bands, so no split-off energy is given.", "Spins at the valence edge: the band's two branches lie 2.8 meV apart. The edge lies 0.172 Å⁻¹ from the zone-boundary point k = (1, 1, 0), where time reversal makes them meet, and 56 meV higher than the band there. That is more than the splitting, so the edge has been moved by something else, and no linear coefficient describes it.", "Spins at the conduction edge: the band's two branches lie 23 meV apart. The edge lies 0.171 Å⁻¹ from Γ, where time reversal makes them meet, and 19 meV lower than the band there. Near Γ they part by 2αk, with a linear coefficient α of 0.08 eV Å across [0 0 1] and next to nothing along it. The spins turn the opposite way to k as k goes round the point, in Dresselhaus's pattern. Their component along any one axis makes up at most 54% of their squared length, with each direction of k weighted by its splitting squared. By the same measure, Rashba's pattern makes up 0%.", "The remaining notes are on the crystal's structure and ground state.", "The crystal lies 11 meV per atom above another structure of this formula, one from the Materials Project in space group I-42d."]}, "run_times": {"this_property": ["r²SCAN single point, 2 runs (18 atoms): 23 s (21 k-points) and 60 s (81 k-points) on 4 vCPUs (Intel Xeon 6975P-C).", "r²SCAN single point with band energies, 4 runs (18 atoms, 21 k-points): from 23 s (bands at 10 k-points) to 74 s (bands at 20 k-points) on 4 vCPUs, summing to 3.2 min.", "r²SCAN+SOC single point with band energies (18 atoms, 21 k-points, with a search for the band edges over many further k-points): 2.0 min on 16 vCPUs (AMD EPYC).", "Together these used 50 vCPU-minutes."]}}